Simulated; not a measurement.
{"formula": "Ba2SrTe3", "space_group": "P-3m1", "property": "spin–orbit splittings at the band edges", "method": {"name": "r²SCAN with spin–orbit coupling", "program": "dft", "known_error": "In our tests on 11 semiconductors with no atom heavier than tellurium, r²SCAN's split-off energies were typically 5% under the measured ones (in Carrier and Wei, arXiv:cond-mat/0403409), while its gaps are usually too narrow, and its spin splittings have had only one test against measurement (Sakano et al., arXiv:1205.3005)."}, "notes": ["The bands, and so the gap, were made self-consistent with spin–orbit coupling, with no atom moved.", "The crystal has an inversion, which with time reversal keeps every level twofold, so no band's spins are split.", "The remaining notes are on the crystal's structure and ground state.", "The gap in r²SCAN+rVV10 is typically 20 to 30% too narrow, by our tests.", "With spin–orbit coupling a gap in r²SCAN+rVV10 is usually too narrow, so it needn't be nearer the real one than the gap without."], "values": {"r²SCAN_gap_without_the_coupling_eV": 1.97, "r²SCAN_gap_with_the_coupling_eV": 1.71, "valence_top_at": "Γ", "conduction_bottom_at": "M", "valence_spin_splitting_meV": 0, "valence_spin_splitting_coefficient_α_eV_Å": 0, "conduction_spin_splitting_meV": 0, "conduction_spin_splitting_coefficient_α_eV_Å": 0}, "structure": {"cell": {"a": 4.876, "c": 11.961}, "sites": [["Ba", "2d", "1/3", "2/3", 0.3277], ["Sr", "1a", 0, 0, 0], ["Te", "1b", 0, 0, 0.5], ["Te", "2d", "1/3", "2/3", 0.8446]], "relaxed_in": "r²SCAN+rVV10", "starting_structure": "a calculated one from the Open Quantum Materials Database"}, "ground_state": {"method": "r²SCAN+rVV10", "program": "dft", "energy_above_hull_meV_per_atom": 6, "magnetic_order": "none"}, "notes_on_the_results": {"notes": ["Without the coupling, the valence edge at Γ has three levels within 22 meV. With it, the second pair of levels there lies 16 meV lower than the first, and the third 843 meV lower. The closest fit to one threefold level has a split-off energy of 835 meV. That doesn't count as a value, since without the coupling another level lies 835 meV lower, and the coupling here may be strong enough to mingle the two.", "Without the coupling, the conduction edge isn't a threefold level that lies clear of the other bands, so it gets no split-off energy."]}, "run_times": {"this_property": ["r²SCAN single point, 2 runs (6 atoms): 5 s (50 k-points) and 9 s (243 k-points) on 4 vCPUs (AMD EPYC).", "r²SCAN single point with band energies, 2 runs (6 atoms, 50 k-points): 8 s (bands at 20 k-points) and 11 s (bands at 52 k-points) on 4 vCPUs (AMD EPYC).", "r²SCAN+SOC single point with band energies (6 atoms, 50 k-points, with a search for the band edges over many further k-points): 11 s on 16 vCPUs (AMD EPYC).", "Together these used 5.1 vCPU-minutes."]}}